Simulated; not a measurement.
{"fragment": "Al(C2H5)Cp", "formula": "AlC7H10", "abbreviations": {"Cp": "cyclopentadienyl, C5H5"}, "face": "IrAl(110)", "about": "Part of a network of reactions for the thermal atomic layer deposition of IrAl on itself. The slab was cut from the crystal at rev-vdW-DF2's lattice (a = 3.006 Å), and is 6.5 Å thick, with its lowest 50% of atoms held and Al and Ir outermost. In rev-vdW-DF2 it had the lowest surface energy, by only 1 to 3%, of 8 endings of 5 low-index faces that aren't polar, each in its smallest cell, at chemical potentials midway between those of the film's equilibria with its two neighbouring solids. In rev-vdW-DF2's tests of this slab with Cl, CO and an adatom, a finer k-mesh than the energies' moved an energy of adsorption by up to 0.04 eV (2.2%), a wider cell (where the site was the same) by 0.02 eV (1.0%), and more held layers by 0.08 eV (4.1%), where the percentages are of those energies' mean size.", "method": "Plane-wave PAW DFT. rev-vdW-DF2 made the structures and vibrations, from starts that learned potentials proposed, and r²SCAN+rVV10, optB88-vdW and RPBE are single points on those structures. optB88-vdW is close kin to rev-vdW-DF2, so their agreement shows little, and RPBE has no dispersion, so it binds large fragments too weakly. A star marks what is adsorbed. Each fragment is alone in its cell on a clean face, where a film that grows is crowded and rough. Energies are electronic, with no zero-point energy unless they say so. The slab is Al32Ir32, with its lowest 32 atoms held, in a cell of 1.02 nm² by 25 Å, with a dipole correction. Its k-mesh is 2×2 shifted for structures and 3×3 for energies, which are extrapolated from a Gaussian smearing of 0.2 eV. Each energy had a search for lower electronic states. rev-vdW-DF2's also tested for a magnet, and the other methods have spin only where it found one. Free molecules and solids were relaxed in rev-vdW-DF2 too, in cells and meshes of their own, and each method has one cutoff for them and the slab. Atoms count as bonded within 1.22 times the sum of their covalent radii plus 0.1 Å, and hollows of different stacking aren't told apart. Wavenumbers are with the slab held still, so by the reduced mass the stretch of a bond to one of its atoms is too low, by up to about half where that atom is much the lighter.", "search": "The learned potential PET-MAD relaxed 112 starts, which were made by docking it at random sites. It then tried 96 changes to the lowest. Another learned potential relaxed 144 more starts. DFT relaxed 2 of the proposed structures.", "known_errors": ["Against 9 binding energies of H, O and small molecules on Ru, Rh and Ir, derived from measurements, the mean absolute error was 0.33 eV (29% of the mean size) in rev-vdW-DF2, 0.49 (43%) in r²SCAN+rVV10, 0.33 (29%) in optB88-vdW and 0.29 (25%) in RPBE. In rev-vdW-DF2, all of them were too strong. RPBE's error is mostly that of NH₃ and two alkanes, which it binds too weakly or not at all. In rev-vdW-DF2, 7 differences between them of over 0.2 eV (0.61 on average) were 25% off, and 100% had the right sign. So rev-vdW-DF2 missed our pass mark (0.2 eV and 25%, with differences under 50% off and 85% right in sign). Trends between faces are barely tested. No measured case had a halogen, a precursor or a large ligand, or was on Mo or a compound.", "In all 26 whole reactions that were checked against tabulated enthalpies (of metal halides, carbonyls and RuO₄), all four methods put the way from the gaseous precursor to the film too far uphill, by a mean 1.6 to 1.9 eV a molecule (47% to 57% of the mean size). Their spread doesn't show this error, and how it's shared among the steps is unknown.", "A random 75 early fragments were searched again, about three times as hard and from another seed. In rev-vdW-DF2 that found a state over 0.1 eV lower (3% of a mean formation energy) in 6 of them, by at most 0.8 eV. The larger ones among them had had about 50 to 65 starts on PET-MAD, where later ones have 112."], "first_starts_that_became_something_else_on_PET-MAD": {"Al(Cp)* + C2H5*": 2, "Al(cyclo[CCHCHCHCH])(C2H5)* + H*": 2}, "formation_energy_eV": {"reaction": "Al(solid) + 7 CH4(g) → Al(C2H5)(Cp)* + 9 H2(g)", "rev-vdW-DF2": 3.98, "r²SCAN+rVV10": 4.38, "optB88-vdW": 4.07, "RPBE": 6.38, "range": "2.40 eV, 51% of their mean size (0.40 eV without RPBE)", "signs": "agree"}, "in_rev-vdW-DF2": {"bonded": "Al to 2 Al and 2 Ir; C to 1 Ir (×4); C to 1 Al", "bonds_to_the_slab_Å": {"Al1–Ir(s)": [2.54, 2.55], "Al1–Al(s)": [2.57, 3.12], "C9–Ir(s)": [2.22], "C11–Ir(s)": [2.22], "C13–Ir(s)": [2.22], "C15–Al(s)": [2.27], "C17–Ir(s)": [2.22]}, "own_bonds_Å": {"Al1–C2": 1.98, "C2–C5": 1.53, "C9–C11": 1.5, "C11–C13": 1.45, "Al1–C15": 2.22, "C13–C15": 1.52, "C9–C17": 1.45, "C15–C17": 1.52}, "bader_charge_e": 0.29, "bader_charges_e": {"Al1": 2.07, "C2": -0.65, "C5": 0.03, "C9": -0.15, "C11": -0.15, "C13": -0.13, "C15": -0.69, "C17": -0.13}, "work_function_eV": {"clean": 5.22, "with_it": 4.33}, "d_band_centre_of_the_bonded_atoms_when_clean_eV": -1.69, "largest_move_of_a_slab_atom_Å": 0.17, "wavenumbers_cm-1": "19 83 86 139 148 165 204 223 239 242 297 314 387 396 544 576 584 612 738 749 853 858 861 892 913 921 928 958 963 990 995 1029 1033 1151 1161 1212 1214 1253 1298 1324 1359 1388 1440 1452 2870 2894 2911 2931 2967 2973 3049 3053 3061 3069", "poses_and_their_eV_above_it_on_the_structures_mesh": [["Al to 2 Al and 2 Ir; C to 1 Ir (×4); C to 1 Al", 0.0], ["Al to 2 Al and 2 Ir; C to 1 Ir (×4); C to 1 Al", 0.02]], "structure_Å": "Al1 0.00 0.00 1.81; C2 -0.66 0.45 3.62; H3 0.16 0.97 4.15; H4 -0.81 -0.51 4.16; C5 -1.94 1.29 3.66; H6 -2.78 0.78 3.16; H7 -2.26 1.51 4.69; H8 -1.81 2.25 3.14; C9 4.10 -1.98 1.92; H10 5.08 -2.00 2.41; C11 3.23 -3.20 1.92; H12 3.58 -4.12 2.41; C13 1.85 -2.77 1.95; H14 1.09 -3.39 2.43; C15 1.79 -1.26 2.15; H16 1.51 -1.06 3.21; C17 3.23 -0.82 1.95; H18 3.57 0.11 2.43; Al(s) 1.43 -1.01 -0.08; Al(s) -2.05 1.45 -0.04; Ir(s) 0.57 1.47 -0.20; Ir(s) -1.19 -1.02 -0.20; Ir(s) 4.03 -1.05 -0.10; Ir(s) 2.34 -3.45 -0.10"}, "notes_on_the_results": {"doubts": ["It has a ring that lies on the slab, and holds its Al by only one carbon, so it's well on the way to splitting."]}, "run_times": ["a search for a fragment's poses with the learned potential PET-MAD (82 atoms): 877 s on 16 vCPUs (Intel Xeon).", "relaxations with a learned potential, and not DFT (82 atoms): 30 s on one shared H100.", "rev-vdW-DF2 relaxation of a slab, 3 runs (64 to 82 atoms): 18 to 146 s each on 16 vCPUs (AMD EPYC, Intel Xeon).", "rev-vdW-DF2 single point on a slab, with a search for lower electronic states, 3 runs (64 to 82 atoms): 13 to 183 s each on 16 vCPUs (AMD EPYC).", "r²SCAN+rVV10 single point on a slab, with a search for lower electronic states, 2 runs (64 to 82 atoms): 79 to 122 s each on 16 vCPUs (AMD EPYC).", "optB88-vdW single point on a slab, with a search for lower electronic states, 2 runs (64 to 82 atoms): 30 to 49 s each on 16 vCPUs (AMD EPYC).", "RPBE single point on a slab, with a search for lower electronic states, 2 runs (64 to 82 atoms): 19 to 50 s each on 16 vCPUs (AMD EPYC).", "rev-vdW-DF2 force constants of an adsorbate by finite differences in the DFT code, 3 runs (82 atoms): 317 to 426 s each on 16 vCPUs (AMD EPYC)."]}